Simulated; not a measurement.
{"formula": "Sc13Ni6In", "space_group": "R-3m", "property": "relaxed structure and formation energy", "method": {"name": "r²SCAN", "program": "dft", "known_error": "On alloys and other crystals with few anions or none in our tests, it missed measured formation enthalpies by 0.05 eV per atom and volumes by 1.5% on average. Its competing phases and elements may have used any of our builds. Put on one zero, their energies agreed within 0.13 meV per atom in nine of ten, but about one magnetic run in fifty ended in another state."}, "notes": ["A learned potential took the relaxation's first steps, and DFT finished it. No distortion of lower symmetry was looked for, except any that an order of spins or orbitals brings, so the crystal may be unstable against one.", "The hull is built from a list of measured and predicted phases of these elements, in the same method. Most of those were relaxed by a learned potential and then loosely by DFT, which in a few left the potential's cell as it was.", "In our tests the cohesive energies of 22 transition metals missed by 0.4 eV per atom on average, and a compound carries its elements' errors in proportion.", "The states at the Fermi level are averaged over about 0.1 eV.", "A label such as Sc1 counts that element's sites, in the structure's order.", "The formation energy is relative to hcp Sc (ferromagnetic in r²SCAN, unlike the real metal; the moments lower that metal by about 40 meV per Sc atom), ferromagnetic fcc Ni and tetragonal In.", "Our list of phases has no other structure of this formula, so none was compared."], "values": {"formation_energy_eV_per_atom": -0.38, "energy_above_hull_meV_per_atom": 0, "cohesive_energy_eV_per_atom": 4.51, "band_gap_eV": 0.0, "states_at_fermi_level_per_eV_per_atom": 0.93, "unenhanced_sommerfeld_coefficient_mJ_per_K2_per_mol_of_atoms": 2.18, "density_g_per_cm3": 4.55, "volume_Å3_per_atom": 19.2, "magnetic_order": "none", "dimensions_of_bonding": 3, "is_polar": false, "nearest_neighbours_Å": {"Sc–Ni": 2.54, "Sc–In": 3.14}, "neighbours": {"Sc1": "6 Ni at 2.60 Å and 6 Sc at 3.13 Å [distorted icosahedron]", "Sc2": "4 Ni (2 at 2.64 and 2 at 2.77 Å), 1 In at 3.20 Å and 9 Sc at 3.26 to 3.43 Å", "Sc3": "3 Ni (1 at 2.54 and 2 at 3.03 Å), 10 Sc at 3.13 to 3.41 Å and 1 In at 3.14 Å", "Ni": "8 Sc at 2.54 to 3.03 Å and 1 Ni at 2.59 Å", "In": "12 Sc (6 at 3.14 and 6 at 3.20 Å) [icosahedron]"}, "lowest_mixture_of_other_formulas": [{"formula": "Sc12Ni5In", "space_group": "Immm", "share_of_atoms": 0.9, "formation_energy_eV_per_atom": -0.371, "structure_is_from": "Alexandria"}, {"formula": "ScNi", "space_group": "Pm-3m", "share_of_atoms": 0.1, "formation_energy_eV_per_atom": -0.466, "structure_is_from": "the Materials Project"}], "energy_above_that_mixture_meV_per_atom": 0}, "structure": {"cell": {"a": 8.703, "c": 17.566}, "sites": [["Sc", "3a", 0, 0, 0], ["Sc", "18h", 0.126, 0.874, 0.2066], ["Sc", "18h", 0.1276, 0.8724, 0.6416], ["Ni", "18h", 0.1251, 0.8749, 0.8978], ["In", "3b", 0, 0, 0.5]], "relaxed_in": "r²SCAN", "before_relaxation": {"source": "a guess, made by putting other elements into another crystal's structure, and relaxing or resizing it with learned potentials", "space_group": "R-3m", "cell": {"a": 8.726, "c": 17.62}, "sites": [["Sc", "3a", 0, 0, 0], ["Sc", "18h", 0.1263, 0.8737, 0.2059], ["Sc", "18h", 0.1293, 0.8707, 0.6408], ["Ni", "18h", 0.1264, 0.8736, 0.8976], ["In", "3b", 0, 0, 0.5]]}}, "notes_on_the_results": {"notes": ["The relaxed crystal is itself among the listed phases, one built by analogy with a form of Lu₁₃Ni₆In.", "No lower state came from starting with parallel or opposed spins."]}, "run_times": {"relaxation_and_ground_state": ["The learned potential PET-OMat, first guess at the structure, which DFT may not use (20 atoms): 12 s on 4 vCPUs (AMD EPYC).", "r²SCAN single point, 2 runs (20 atoms): 21 s (5×5×5 k-mesh, light settings) and 23 s (3×3×3 k-mesh, spin-polarised) on 4 vCPUs.", "r²SCAN single point, 19 runs (20 atoms): from 11 s to 48 s (both of those: 5×5×5 k-mesh, spin-polarised, light settings) on 16 vCPUs, summing to 7.6 min.", "r²SCAN relaxation (20 atoms, 5×5×5 k-mesh, 5 steps): 14 s on 16 vCPUs (AMD EPYC).", "r²SCAN single point with band energies (20 atoms, 5×5×5 k-mesh, bands at 91 k-points): 17 s on 16 vCPUs (AMD EPYC).", "Together these used 2.2 vCPU-hours."]}}